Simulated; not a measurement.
{"property": "local vibrational modes of a defect", "host": "bulk 2H-MoS₂", "formula": "MoS2", "defect": "P on a site of S paired with a vacancy of Mo", "symbol": "P_S–v_Mo", "charge": "-3", "space_group_of_the_host": "P6_3/mmc", "series": ["Local modes of P on a site of S paired with another defect, in bulk 2H-MoS₂", "Local modes of P_S–v_Mo in bulk 2H-MoS₂, by charge", "Local modes of P_S–v_Mo(-3) across hosts"], "method": "Every value is calculated by DFT, and not measured, in the plane-wave PAW program VASP 6.6.1, and is in the meta-GGA r²SCAN unless it's under another method's name. The cell has 72 sites, on the measured lattice (Physical Review B 65, 0921051, 2002), with one mean-value k-point, a cutoff of 500 eV and the PAW files Mo_sv_GW, P_GW and S_GW. Its charge has a uniform background, and its forces no correction for that. Each run began with a rough one in PBEsol, from neutral atoms, whose mismatch in charge can set off a BRMIX warning there. The form and spin that it starts from were the lowest at this charge in HSE06, in a search of many sites, shapes and spins in our DFT code, on an earlier build, in which this charge is stable for some Fermi levels. That leaves out states whose carrier spreads into the host's bands. Such a search misses a lower form in about 4% of cases. r²SCAN relaxed that start, and moved the light atom (P#1) by ±0.02 Å along three axes. The other force constants began as the perfect supercell's in r²SCAN, with guessed springs for new bonds. Those that a local mode needs were then calculated, by further moves along it, until at least 95% of it lay along calculated moves. That analysis is by our own code. To compare methods, the screened hybrid HSE06 and the GGAs PBEsol and RPBE were each set to relax the defect in that cell, and to move it there along the highest of those modes, up to three (only the highest of a degenerate set), allowing for a small change in their shape. All keep that one lattice. Each method's own would change its values. There is no dispersion term, spin–orbit coupling, temperature or zero-point expansion of the lattice.", "lab_check": "For modes of heavier atoms, r²SCAN passed a check against 45 measured lines in semiconductors, with none in an oxide. It found no mode for one. Its harmonic values of the rest were 2.0% off on average and 9% at worst, and its changes between defects in one host were 8% off, with the right sign in 269 of the 270 that were over 3%. HSE06 was about 2% off, and PBEsol and RPBE 3 to 4% too low. Over both H and heavier atoms, 45 isotope shifts were 4.6% off. Most of the measured lines were read in abstracts, reviews and tables, and no mode in a gap of the host's bands was among them.", "known_error": "In 95 defects in oxides, nitrides and other crystals with wide gaps, a cell of about twice this size changed local modes by 0.5% on average and 2.6% at most, but for one that relaxed otherwise. A 2×2×2 k-mesh changed those of about 120 defects by 0.2% on average and 3% at most. Harder PAW files at 950 eV changed 115 defects' modes by 0.5% on average and 7% at most. Moving every atom changed three defects' by at most 0.2%. A mode near a band's edge can count as local in one cell and not in another, and one can be missed if it's weakly localised, above all in a gap, or if it lies mostly on a displaced neighbour. Under 1,000 cm⁻¹ HSE06's values, which come from its forces, are now and then rough. ", "definitions": "A local mode here lies outside the perfect crystal's phonon bands (over 1% above their top, or in a gap and 2.5% clear of them), and has at least 30% of its kinetic energy on the light atoms and their neighbours. The defect's other atoms may have modes of their own, which are given apart, and only where they were calculated and lie over 2% above the bands. The point group is that of the atoms within about 3 Å of the defect, to 0.05 Å. Modes that it makes degenerate are given as one, at their mean, since the cell's shape and its k-points can split them, and can lower the point group too. Wavenumbers are harmonic unless they're called anharmonic, and are for each element's commonest isotope. Whether a mode shows in infrared absorption or Raman scattering isn't calculated. A light atom's force constants and own wavenumbers are with every other atom held, along its three principal axes, and aren't lines of a spectrum. Its quartiles are those of the wavenumbers among which its kinetic energy along that axis is shared once all atoms move. Inside the host's bands these are rough, since they rest mostly on the perfect crystal's force constants, and are no sharp lines. A small v is a vacancy.", "notes": ["In the search this charge was stable over less than 0.15 eV of Fermi levels in HSE06 and not stable in r²SCAN, so it may not occur in equilibrium.", "In the search r²SCAN preferred a somewhat different structure, so in r²SCAN this one may be metastable."], "structure_in_r²SCAN": {"shape": "One P lies 0.93 Å from a 3-fold site of S, with 3 S at 2.08 to 2.67 Å and 2 Mo at 2.45 to 2.46 Å. A 6-fold site of Mo is empty, 1.47 Å from the P.", "point_group": "C1, but within 0.15 Å of Cs", "atoms_Å": {"P#1": "0.000 0.000 0.000", "S#2": "0.254 -0.146 2.064", "Mo#3": "0.502 -2.234 0.882", "Mo#4": "2.190 0.667 0.891"}, "largest_force_left_eV/Å": 0.006}, "electrons_in_r²SCAN": {"net_spin_μB": 0, "least_gap_within_one_spin_at_the_k_point_eV": 0.41, "energies_of_other_net_spins_above_it_unrelaxed_eV": {"2 μB": 0.37}}, "top_of_the_host's_phonon_bands_in_r²SCAN": "476 cm⁻¹, from the force constants of a perfect cell of 120 sites. Those lack the long-range field of the longest longitudinal optical waves, which may lie higher, or in a gap. Without that field a gap among the optical bands can also close, and a mode in it then isn't listed.", "local_modes": [{"r²SCAN_wavenumber_cm⁻¹": 522, "degeneracy": 1, "lies": "10% above the host's phonon bands", "motion": "It mainly stretches S#2–P#1.", "shares_of_its_kinetic_energy": {"S#2": 0.49, "P#1": 0.46, "Mo#4": 0.02}, "moves_for_a_longest_of_1": {"P#1": "-0.29 0.16 -0.93", "S#2": "-0.11 0.05 0.99", "Mo#3": "0.04 -0.10 -0.02", "Mo#4": "0.11 0.02 -0.03"}, "changes_of_bonds_with_those_moves": {"P#1–S#2": 1.94, "P#1–Mo#3": 0.63, "P#1–Mo#4": 0.65}, "direction_of_P#1's_move": "20° from the c axis", "isotopes_in_r²SCAN": [{"change": "³⁴S in place of ³²S at S#2", "wavenumber_cm⁻¹": 515, "shift_cm⁻¹": -7.5}], "by_method_cm⁻¹": {"r²SCAN": 522, "HSE06": 547, "PBEsol": 515, "RPBE": 508}, "methods'_range_as_%_of_their_mean": 7.6}, {"r²SCAN_wavenumber_cm⁻¹": 275, "degeneracy": 1, "lies": "in the gap between the host's phonon bands, from 241 to 287 cm⁻¹", "shares_of_its_kinetic_energy": {"P#1": 0.5, "S#2": 0.21, "Mo#4": 0.02}, "moves_for_a_longest_of_1": {"P#1": "-0.59 -0.81 0.01", "S#2": "0.31 0.56 -0.04", "Mo#3": "0.02 0.05 -0.03", "Mo#4": "0.09 0.06 0.03"}, "changes_of_bonds_with_those_moves": {"P#1–Mo#3": -0.67, "P#1–Mo#4": 0.85}, "direction_of_P#1's_move": "90° from the c axis", "isotopes_in_r²SCAN": [{"change": "³⁴S in place of ³²S at S#2", "wavenumber_cm⁻¹": 273, "shift_cm⁻¹": -1.9}], "by_method_cm⁻¹": {"r²SCAN": 275, "HSE06": 280, "PBEsol": 258, "RPBE": 261}, "methods'_range_as_%_of_their_mean": 8.4}], "light_atoms_in_r²SCAN": [{"atom": "P#1", "neighbours_Å": {"S#2": 2.084, "Mo#3": 2.454, "Mo#4": 2.456}, "principal_axes": [{"axis": "0.38 -0.22 0.90", "force_constant_eV/Å²": 18.3, "own_wavenumber_cm⁻¹": 401, "quartiles_cm⁻¹": [250, 390, 520]}, {"axis": "0.48 0.88 0.01", "force_constant_eV/Å²": 8.98, "own_wavenumber_cm⁻¹": 281, "quartiles_cm⁻¹": [280, 280, 310]}, {"axis": "0.79 -0.43 -0.44", "force_constant_eV/Å²": 5.44, "own_wavenumber_cm⁻¹": 219, "quartiles_cm⁻¹": [80, 150, 290]}]}], "bonds_by_method_Å": {"P#1–S#2": {"r²SCAN": 2.084, "HSE06": 2.07, "PBEsol": 2.087, "RPBE": 2.099}}, "host_crystal": {"primitive_cell_Å": ["3.1690 0.0000 0.0000", "-1.5845 2.7444 0.0000", "0.0000 0.0000 12.3240"], "supercell_matrices": {"72 sites": [[2, 4, 0], [2, -2, 0], [-1, 0, -1]]}}, "run_times": ["r²SCAN relaxation, force constants and local modes, in VASP, in the small cell (71 atoms): 2,520 s on 16 vCPUs (AMD EPYC).", "HSE06 relaxation and displacements, in VASP, in the small cell (71 atoms): 3,084 s on 32 vCPUs (AMD EPYC).", "PBEsol relaxation and displacements, in VASP, in the small cell (71 atoms): 726 s on 16 vCPUs (AMD EPYC).", "RPBE relaxation and displacements, in VASP, in the small cell (71 atoms): 595 s on 16 vCPUs (Intel Xeon).", "r²SCAN single point at another spin, in VASP, in the small cell (71 atoms): 223 s on 16 vCPUs (AMD EPYC)."]}